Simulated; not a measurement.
{"formula": "PbO", "space_group": "P4/nmm", "property": "relaxed structure and ground state", "method": {"name": "r²SCANh", "program": "dft", "in_general": "The crystal is relaxed with density functional theory in a plane-wave PAW code, using r²SCANh, a hybrid of r²SCAN with a tenth of exact exchange, with spin. DFT starts from a learned potential's guess (PET-MAD or PET-OMat) where that lies near the starting structure, and from the starting structure too where the guess goes far. A few collinear magnetic orders are tried wherever a moment survives, and the relaxation keeps the starting symmetry unless such an order lowers it. All this is at 0 K, for perfectly ordered crystals, without zero-point energy, spin–orbit coupling, a Hubbard U or long-range dispersion forces. Here r²SCAN relaxes each crystal first and searches its magnetic orders. r²SCANh then relaxes it again on a coarser k-mesh, and its energy is corrected to the usual mesh by the change that r²SCAN shows between the two. That leaves an error of about 2 meV per atom in an insulator, and up to 20 in a metal. Where both functionals give a crystal no moments and a gap of over 0.15 eV, and r²SCAN shows that the coarser mesh displaces its structure, that is corrected in the same way.", "caveats": ["Spin–orbit coupling, which is left out, may narrow this gap. In our tests on 186 insulators with lead, pooled over methods from PBE and r²SCAN to hybrids and G₀W₀, it took 0.3 eV off the gap in the median, and up to 1.4."]}, "values": {"volume_Å3_per_atom": 21.19, "density_g_per_cm3": 8.75, "formation_energy_eV_per_atom": -1.224, "band_gap_eV": 2.4, "least_direct_gap_eV": 3.08, "magnetic_order": "none"}, "structure": {"origin_choice": 2, "cell": {"a": 3.968, "c": 5.381}, "sites": [["Pb", "2c", 0.25, 0.25, 0.2202], ["O", "2a", 0.75, 0.25, 0]], "relaxed_in": "r²SCANh", "starting_structure": "a measured one from the Crystallography Open Database", "before_relaxation": {"space_group": "P4/nmm", "origin_choice": 2, "cell": {"a": 3.974, "c": 5.022}, "sites": [["Pb", "2c", 0.25, 0.25, 0.2356], ["O", "2a", 0.75, 0.25, 0]]}}, "measured": ["Measured at 295 K: a = 3.974 Å and c = 5.022 Å (Boher et al., Journal of Solid State Chemistry, 1985; COD 9012701). The relaxed volume is 6.8% larger. In the measured cell, the relaxed fractional coordinates put every atom within 0.08 Å of its measured place."], "notes_on_the_results": {"notes": ["Relaxed PbO: space group P4/nmm, 4 atoms in the primitive cell, 21.19 Å³ per atom, 8.75 g/cm³", "Neighbours: Pb has 4 O at 2.31 Å [PbO₄, all to one side, with angles of 75 and 118°]. O has 4 Pb at 2.31 Å. The shortest Pb–Pb distance is 3.67 Å.", "The strongest bonds, judged by their lengths, form layers, and the shortest contact between those is Pb–Pb at 4.12 Å.", "Formation energy: −1.224 eV per atom, from fcc Pb (space group Fm-3m) and O₂ molecules.", "Magnetism: no moments.", "r²SCAN had relaxed the crystal to 21.19 Å³ per atom.", "Band gap (r²SCANh): 2.40 eV, indirect, from Γ to M. The least direct gap is 3.08 eV, at Γ. Spin–orbit coupling, which is left out, may narrow this gap. In our tests on 186 insulators with lead, pooled over methods from PBE and r²SCAN to hybrids and G₀W₀, it took 0.3 eV off the gap in the median, and up to 1.4. On this structure r²SCAN's gap is 1.88 eV, and its least direct gap is 2.51 eV."]}, "run_times": {"this_calculation": ["r²SCAN single point, 3 runs (4 atoms): from 3 s (64 k-points) to 12 s (96 k-points, spin-polarised) on 4 vCPUs, summing to 19 s.", "r²SCAN relaxation, 2 runs (4 atoms): 11 s (490 k-points, 3 steps) and 14 s (96 k-points, 9 steps) on 4 vCPUs (AMD EPYC).", "r²SCANh relaxation (4 atoms, 64 k-points, 7 steps): 67 s on 16 vCPUs (Intel Xeon).", "r²SCAN single point with band energies, 2 runs (4 atoms, 96 k-points): 1 s (bands at 6 k-points) and 2 s (bands at 89 k-points) on 4 vCPUs (AMD EPYC).", "r²SCANh single point with band energies (4 atoms, 108 k-points, bands at 2 k-points): 27 s on 16 vCPUs (Intel Xeon).", "Together these used 28 vCPU-minutes."]}}